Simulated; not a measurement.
{"step": "CCHCHCHCC* → CHCHCHC* + C2*", "face": "TiSi(210)", "about": "Part of a network of reactions for the thermal atomic layer deposition of TiSi on itself. The slab was cut from the crystal at rev-vdW-DF2's lattice (a = 6.520, b = 3.632, c = 4.994 Å), and is 8.2 Å thick, with its lowest 56% of atoms held and Si outermost. In rev-vdW-DF2 it had the lowest surface energy of 38 endings of 9 low-index faces that aren't polar, each in its smallest cell, at chemical potentials midway between those of the film's equilibria with its two neighbouring solids. In rev-vdW-DF2's tests of this slab with Cl, CO and an adatom, a finer k-mesh than the energies' moved an energy of adsorption by up to 0.005 eV (0.3%), a wider cell (where the site was the same) by 0.006 eV (0.4%), and more held layers by 0.03 eV (1.6%), where the percentages are of those energies' mean size.", "method": "Plane-wave PAW DFT in our DFT code. rev-vdW-DF2 made the structures and vibrations, from starts that learned potentials proposed, and r²SCAN+rVV10, optB88-vdW and RPBE are single points on those structures. optB88-vdW is close kin to rev-vdW-DF2, so their agreement shows little, and RPBE has no dispersion, so it binds large fragments too weakly. A star marks what is adsorbed. Each fragment is alone in its cell on a clean face, where a film that grows is crowded and rough. Energies are electronic, with no zero-point energy unless they say so. The slab is Ti32Si32, with its lowest 36 atoms held, in a cell of 0.97 nm² by 25 Å, with a dipole correction. Its k-mesh is 2×2 shifted for structures and 3×3 shifted for energies, which are extrapolated from a Gaussian smearing of 0.2 eV. Each energy had a search for lower electronic states. rev-vdW-DF2's also tested for a magnet, and the other methods have spin only where it found one. Wavenumbers are with the slab held still, so by the reduced mass the stretch of a bond to one of its atoms is too low, by up to about half where that atom is much the lighter. Reactants and products are each at their lowest found, and apart, from runs that aren't among those timed here. Atoms count as bonded within 1.22 times the sum of their covalent radii plus 0.1 Å, and hollows of different stacking aren't told apart.", "search": "The learned potential PET-MAD began 18 scans and 40 guesses with the bonds half made, and refined the lowest, which it also tried at 24 other places. Another learned potential climbed from 32 copies of the lowest tops. DFT tried 3 of the lowest paths, and a lower one may exist. Moves between sites and conformers are taken to be faster than the step. One calculator jumped between all these structures, which is the likely cause of any warning on its trajectory's energy.", "known_errors": ["Against 15 barriers of small molecules on Ru, Rh, Ir and NiAl, derived from measurements (three are those of functionals that match molecular beams, one of them RPBE), the mean absolute error was 0.41 eV (46% of the mean size) in rev-vdW-DF2, 0.50 (55%) in r²SCAN+rVV10, 0.35 (39%) in optB88-vdW and 0.16 (18%) in RPBE. On average rev-vdW-DF2 put the 7 from the gas 0.56 eV (77%) too low, the 5 splittings on the surface 0.29 eV (31%) too low and the 3 recombinations 0.28 eV (22%) too high. In rev-vdW-DF2, 29 differences between them of over 0.2 eV (0.87 on average) were 58% off, and 86% had the right sign. So rev-vdW-DF2 missed our pass mark (0.2 eV and 25%, with differences under 50% off and 85% right in sign). RPBE met it. Trends between faces are barely tested. No measured case had a halogen, a precursor or a large ligand, or was on Mo or a silicide.", "A random 162 steps were searched again on PET-MAD alone, about three times as hard and from another seed. In rev-vdW-DF2 its top was over 0.1 eV lower (about 14% of a typical barrier) in 24, and that much higher in 11. Only 10 of the lower ones were converged saddles that lead to the products, and those were at most 0.5 eV lower.", "As a test of the program alone, VASP made r²SCAN+rVV10 single points on the same structures for 1099 steps of smaller fragments without spin. Its barriers differed from our DFT code's by a mean 0.004 eV (0.6% of their mean size), and by at most 0.03."], "outcome": "The top is a saddle that was converged on DFT's forces, with a negative curvature along its mode. DFT relaxations from its two sides gave the structures before and after it. Those could stop at 0.05 eV/Å, so either may be a shelf and no true minimum.", "top_above_the_reactants_eV": {"rev-vdW-DF2": 1.58, "r²SCAN+rVV10": 1.65, "optB88-vdW": 1.67, "RPBE": 1.72, "range": "0.14 eV, 8% of their mean size (0.09 eV without RPBE)"}, "reaction_energy_eV": {"rev-vdW-DF2": 0.07, "r²SCAN+rVV10": 0.02, "optB88-vdW": 0.14, "RPBE": 0.21, "range": "0.19 eV, 173% of their mean size (0.12 eV without RPBE)", "signs": "too near zero to tell"}, "rates": {"about": "By transition-state theory, at kT/h over the highest in free energy of the top and the two sides, with no tunnelling, diffusion or count of equivalent paths. Where two fragments meet, a constant is per site, and is to be multiplied by both coverages. The adsorbate's atoms vibrate harmonically on a rigid slab, with imaginary modes and those under 50 cm⁻¹ raised to that, which understates the entropy of what is loosely bound.", "°C": [200, 300, 400], "forward": {"rev-vdW-DF2_zero_point_change_to_the_top_eV": -0.11, "rev-vdW-DF2_prefactor_over_the_top_at_300_°C_per_s": "5.4e+12", "log10_rate_constant_per_s": {"rev-vdW-DF2": [-3.0, -0.2, 1.8], "r²SCAN+rVV10": [-3.7, -0.8, 1.2], "optB88-vdW": [-4.0, -1.0, 1.1], "RPBE": [-4.5, -1.4, 0.7], "range": [1.5, 1.2, 1.1], "range_without_RPBE": [1.0, 0.8, 0.7]}}, "backward": {"rev-vdW-DF2_zero_point_change_to_the_top_eV": -0.03, "rev-vdW-DF2_prefactor_over_the_top_at_300_°C_per_s": "5.8e+12", "log10_rate_constant_per_s": {"rev-vdW-DF2": [-3.0, -0.2, 1.7], "r²SCAN+rVV10": [-4.2, -1.2, 0.9], "optB88-vdW": [-3.2, -0.4, 1.6], "RPBE": [-3.0, -0.2, 1.7], "range": [1.2, 1.0, 0.8], "range_without_RPBE": [1.2, 1.0, 0.8]}}}, "in_rev-vdW-DF2": {"apart": {"CCHCHCHCC*": "C to 1 Si and 2 Ti (×2); C to 2 Ti; C to 1 Ti (×3)", "CHCHCHC*": "C to 2 Si and 2 Ti; C to 1 Ti (×2); C to 1 Si and 2 Ti", "C2*": "C to 1 Si and 2 Ti (×2)"}, "along_the_path": {"before": {"eV_against_the_top_on_the_structures_mesh": -0.25, "parting_C2–C3_Å": 1.57, "bonded": "C to 1 Si and 2 Ti (×3); C to 1 Si and 1 Ti; C to 2 Ti; C to 1 Ti"}, "top": {"eV_against_the_top_on_the_structures_mesh": 0.0, "parting_C2–C3_Å": 1.98, "bonded": "C to 1 Si and 2 Ti (×3); C to 1 Si and 1 Ti; C to 1 Ti (×2)"}, "after": {"eV_against_the_top_on_the_structures_mesh": -0.77, "parting_C2–C3_Å": 2.97, "bonded": "C to 1 Si and 2 Ti (×3); H to 1 Ti; C to 1 Ti (×2); C to 2 Si and 2 Ti"}}, "at_the_top": {"bonds_to_the_slab_Å": {"C1–Si(s)": [2.01], "C1–Ti(s)": [2.04, 2.31], "C2–Ti(s)": [2.03, 2.25], "C2–Si(s)": [2.04], "C3–Si(s)": [1.92], "C3–Ti(s)": [2.3], "C5–Ti(s)": [2.52], "C7–Ti(s)": [2.28], "C9–Ti(s)": [1.98, 2.22], "C9–Si(s)": [2.02]}, "own_bonds_Å": {"C1–C2": 1.34, "C3–H4": 1.09, "C3–C5": 1.47, "C5–H6": 1.1, "C5–C7": 1.46, "C7–H8": 1.09, "C7–C9": 1.41}, "bader_charge_e": -3.82, "bader_charges_e": {"C1": -0.91, "C2": -0.87, "C3": -0.73, "H4": 0.08, "C5": -0.21, "H6": 0.04, "C7": -0.15, "H8": 0.05, "C9": -1.12}, "work_function_eV": {"clean": 4.59, "with_it": 4.34}, "d_band_centre_of_the_bonded_atoms_when_clean_eV": 1.04, "largest_move_of_a_slab_atom_Å": 0.47, "wavenumbers_cm-1": "232i 154 274 323 350 405 418 426 460 484 523 558 586 701 714 819 860 972 1068 1077 1174 1283 1344 1376 3010 3028 3033", "structure_Å": "C1 0.00 0.00 0.66; C2 0.60 -1.20 0.57; C3 -0.28 -2.72 1.47; H4 -0.25 -2.12 2.38; C5 0.06 -4.15 1.59; H6 0.91 -4.47 2.20; C7 -1.09 -5.03 1.54; H8 -1.07 -5.96 2.12; C9 -2.24 -4.60 0.85; Si(s) -0.68 -0.91 -1.00; Ti(s) 1.80 0.15 -0.78; Ti(s) -1.06 1.45 -0.29; Ti(s) 1.11 -2.93 -0.35; Si(s) -1.74 -2.76 0.22; Ti(s) -0.84 -5.31 -0.71; Ti(s) -3.73 -4.13 -0.35"}}, "run_times": ["a search for a fragment's poses with the learned potential PET-MAD (73 atoms): 580 s on 16 vCPUs (AMD EPYC).", "a search for a step's saddles with the learned potential PET-MAD (73 atoms): 943 s on 16 vCPUs (AMD EPYC).", "rev-vdW-DF2 search for a saddle and its ends in our DFT code, with the learned potential PET-MAD choosing the steps, 2 runs (73 atoms): 179 to 494 s each on 16 vCPUs (AMD EPYC).", "rev-vdW-DF2 relaxation of a slab in our DFT code (64 atoms): 52 s on 16 vCPUs (Intel Xeon).", "rev-vdW-DF2 single point on a slab in our DFT code, with a search for lower electronic states, 3 runs (64 to 73 atoms): 60 to 937 s each on 16 vCPUs (AMD EPYC, Intel Xeon).", "r²SCAN+rVV10 single point on a slab in our DFT code, with a search for lower electronic states, 2 runs (64 to 73 atoms): 182 to 346 s each on 16 vCPUs (Intel Xeon).", "optB88-vdW single point on a slab in our DFT code, with a search for lower electronic states, 2 runs (64 to 73 atoms): 60 to 72 s each on 16 vCPUs (Intel Xeon).", "RPBE single point on a slab in our DFT code, with a search for lower electronic states, 2 runs (64 to 73 atoms): 32 s each on 16 vCPUs (AMD EPYC, Intel Xeon).", "searches for saddles and their ends with a learned potential, and not DFT (73 atoms): 22 s on one shared H100.", "rev-vdW-DF2 force constants of an adsorbate by finite differences in our DFT code, 2 runs (73 atoms): 343 to 391 s each on 16 vCPUs (AMD EPYC, Intel Xeon)."]}